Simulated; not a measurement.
{"formula": "BaIn2ThCl8", "space_group": "Pmmm", "property": "electric field gradients and quadrupole couplings", "method": {"name": "r²SCAN+rVV10", "program": "dft", "known_error": "In our tests on 74 crystals, 83 quadrupole couplings of various elements lay typically 10% from the measured ones, and within 25% four times in five, though small ones can be far off."}, "notes": ["The gradients are for atoms at rest. Vzz is the tensor's principal value of largest size. A coupling is the size of eQVzz/h, for the isotope's tabulated quadrupole moment Q (Stone, IAEA, INDC(NDS)-0833, 2021). A site's number counts its element's sites in the structure's order.", "Spin–orbit coupling is left out, which can move the gradients at and beside In and Th. In our tests it moved some heavy elements' by next to nothing, and Bi's in Bi₂Se₃ by over half.", "We haven't compared a gradient at Th with measurement, so the known error doesn't cover it.", "The remaining notes are on the crystal's structure and ground state.", "The gap of a halide in r²SCAN+rVV10 is typically 25 to 35% too narrow, by our tests."], "caution": "Some of these results are doubtful; see the notes after them.", "values": {"sites": {"Ba": {"Vzz_1e21_V_per_m2": 4.57, "asymmetry": 0.79, "isotope": "137Ba", "quadrupole_coupling_size_MHz": 26.1, "highest_NQR_line_MHz": 14.3}, "In": {"Vzz_1e21_V_per_m2": 2.84, "asymmetry": 0.24, "isotope": "115In", "quadrupole_coupling_size_MHz": 53.0, "highest_NQR_line_MHz": 8.8}, "Th": {"Vzz_1e21_V_per_m2": -15.5, "asymmetry": 0.85, "isotope": "229Th", "quadrupole_coupling_size_MHz": 1165, "highest_NQR_line_MHz": 316}, "Cl1": {"Vzz_1e21_V_per_m2": -0.64, "asymmetry": 0.91, "Vzz_axis": "along a", "isotope": "35Cl", "quadrupole_coupling_size_MHz": 1.26, "highest_NQR_line_MHz": 0.71}, "Cl2": {"Vzz_1e21_V_per_m2": 6.09, "asymmetry": 0.84, "Vzz_axis": "along a", "isotope": "35Cl", "quadrupole_coupling_size_MHz": 12.0, "highest_NQR_line_MHz": 6.69}, "Cl3": {"Vzz_1e21_V_per_m2": 4.66, "asymmetry": 0.47, "Vzz_axis": "towards a neighbouring Th", "isotope": "35Cl", "quadrupole_coupling_size_MHz": 9.2, "highest_NQR_line_MHz": 4.77}}}, "structure": {"cell": {"a": 4.908, "b": 7.512, "c": 9.9}, "sites": [["Ba", "1a", 0, 0, 0], ["In", "2t", 0.5, 0.5, 0.2416], ["Th", "1c", 0, 0, 0.5], ["Cl", "2o", 0.5, 0.2521, 0], ["Cl", "2p", 0.5, 0.207, 0.5], ["Cl", "4u", 0, 0.223, 0.2771]], "relaxed_in": "r²SCAN+rVV10", "starting_structure": "a calculated one from the Alexandria database"}, "ground_state": {"method": "r²SCAN+rVV10", "program": "dft", "energy_above_hull_meV_per_atom": 62, "magnetic_order": "none"}, "notes_on_the_results": {"notes": ["By Löwdin's projections, Cl1's p orbital along the axis of Vzz holds 1.85 electrons, and the two across it 1.82 each on average; Cl2's p orbital along the axis of Vzz holds 1.72 electrons, and the two across it 1.83 each on average; Cl3's p orbital along the axis of Vzz holds 1.73 electrons, and the two across it 1.84 each on average. These counts move charge from anions to cations, so they compare only between sites with like neighbours, and to about 0.03 electron. In our tests an imbalance of under 0.2 electron followed the gradient poorly.", "Where the asymmetry is near 1, Vzz's sign and axis say little."]}, "run_times": {"this_property": ["r²SCAN+rVV10 single point with electric field gradients (12 atoms, 108 k-points): 43 s on 4 vCPUs (Intel Xeon).", "r²SCAN+rVV10 single point (12 atoms, 108 k-points): 54 s on 4 vCPUs (Intel Xeon).", "Together these used 6.5 vCPU-minutes."]}}